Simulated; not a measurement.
{"formula": "C10H10CuN2O6P2", "space_group": "P-1", "property": "refractive index and optical absorption", "method": {"name": "r²SCAN+rVV10 by independent particles, moved to HSE06's gap, without excitons, local fields, phonons or spin–orbit coupling", "program": "dft", "known_error": "We have no test on magnets, and in our tests on 54 other crystals with direct gaps over 1.2 eV, it missed the refractive index measured below the gap by 3% on average."}, "notes": ["The onsets share the error of HSE06's gap. In our tests on nine magnetic oxides of copper, HSE06's gap was always wider than the measured one, by 1.4 eV on average.", "Coordinates of k are in the reciprocal axes of the conventional cell.", "The remaining notes are on the crystal's structure and ground state.", "r²SCAN binds monovalent Cu in oxides too weakly against divalent Cu and the metal, by about 0.1 eV for each Cu atom in our test against measurement. So it makes Cu₂O unstable against CuO and Cu, though the real one is stable.", "Without a U, the gap in r²SCAN+rVV10 of a compound with moments on an open d shell can be several times too narrow.", "r²SCAN+rVV10 can choose the wrong magnetic order, or give one to a crystal that really has none."], "caution": "Some of these results are doubtful; see the notes after them.", "structure": {"cell": {"a": 8.279, "b": 8.699, "c": 10.471, "alpha": 66.65, "beta": 69.83, "gamma": 70.95}, "sites": [["N", "2i", 0.1505, 0.1509, 0.0945], ["N", "2i", 0.1588, 0.5331, 0.1627], ["H", "2i", 0.1121, 0.2108, 0.475], ["H", "2i", 0.1518, 0.7664, 0.3522], ["H", "2i", 0.2208, 0.3049, 0.6823], ["H", "2i", 0.2347, 0.8658, 0.6332], ["H", "2i", 0.351, 0.2798, -0.0046], ["H", "2i", 0.3792, 0.6289, 0.0419], ["H", "2i", 0.4276, 0.2079, 0.4319], ["H", "2i", 0.453, 0.7929, 0.3238], ["H", "2i", 0.4335, 0.5791, 0.7896], ["H", "2i", 0.4432, 0.9441, 0.8606], ["Cu", "2i", 0.0064, 0.6862, 0.031], ["C", "2i", 0.0818, 0.421, 0.2827], ["C", "2i", 0.0935, 0.0098, 0.1917], ["C", "2i", 0.1751, 0.3027, 0.3815], ["C", "2i", 0.1999, 0.8789, 0.2752], ["C", "2i", 0.3133, 0.1648, 0.0772], ["C", "2i", 0.3278, 0.5336, 0.1395], ["C", "2i", 0.3517, 0.3009, 0.3568], ["C", "2i", 0.3685, 0.8939, 0.2589], ["C", "2i", 0.4258, 0.0392, 0.1579], ["C", "2i", 0.429, 0.4187, 0.2342], ["P", "2i", 0.1306, 0.989, 0.7975], ["P", "2i", 0.1494, 0.5544, 0.7035], ["O", "2i", 0.1419, 0.1551, 0.8024], ["O", "2i", 0.155, 0.4765, 0.8616], ["O", "2i", 0.1795, 0.8291, 0.9194], ["O", "2i", 0.209, 0.7176, 0.6155], ["O", "2i", 0.2448, 0.9722, 0.6474], ["O", "2i", 0.2537, 0.4192, 0.6223]], "relaxed_in": "r²SCAN+rVV10", "starting_structure": "a measured one from the Crystallography Open Database"}, "values": {"refractive_index_at_long_wavelengths": 1.67, "electronic_permittivity": 2.77, "refractive_index_at_589_nm": 1.69, "refractive_index_at_589_nm_by_polarisation": {"at 35° from c": 1.5, "at 34° from a": 1.76, "at 50° from b": 1.78}, "birefringence_at_long_wavelengths": 0.259, "birefringence_at_589_nm": 0.276, "abbe_number": 45, "onset_of_direct_absorption_at_1_per_μm_eV": 5.73, "onset_above_band_gap_eV": 1.42, "onset_of_direct_absorption_at_10_per_μm_eV": 6.58, "direct_absorption_at_589_nm_per_μm": 0, "efficiency_of_an_ideal_solar_cell_0.5_μm_thick_by_direct_absorption_percent": 0.0}, "ground_state": {"method": "r²SCAN+rVV10", "program": "dft", "energy_above_hull_meV_per_atom": 215, "magnetic_order": "ferromagnetic", "kind_of_order_is_decided_in_this_method": false}, "notes_on_the_results": {"notes": ["Every transition is moved up by 2.53 eV, which makes the least direct gap 4.60 eV, as in HSE06. The band gap in HSE06 is 4.31 eV, and without a phonon or the flip of a spin nothing is absorbed between the two.", "The transition across r²SCAN+rVV10's least direct gap, at the zone-boundary point k = (0.5, 0, 0.5), is forbidden or nearly so: its Kane energy 2|p|²/m is under 0.01 eV. The first transition at that point whose mean Kane energy is 1 eV or more lies 2.14 eV higher.", "Direct absorption that is under 1 per μm, but can still matter in a thick piece, begins at the least direct gap of 4.60 eV.", "Some polarisation reaches 1 per μm at 4.64 eV, but from 4.74 to 5.58 eV none does, and only at 5.89 eV do they all. The first polarisation lies at 7° from b and the last at 35° from a, 81° apart. In between, the strongest absorption falls back to 0.00 per μm, at 4.97 eV.", "Up to 12 eV, the mean ε₂, smoothed by 0.1 eV, has a peak of 4.2 at 7.1 eV.", "The shift exceeds the gap that it corrects, so the strength of the absorption near the edge is uncertain. Where that absorption is strong, the index is uncertain too, even at long wavelengths. In a magnet one shift for all transitions is crude, and those within an ion's own shell, which colour many such crystals, are missing. Local fields, which are strong in a molecule or a molecular ion, would lower the index most along its bonds, and can halve the birefringence, though they hardly changed a carbonate's.", "A weaker band lies below the main absorption, and the onset at 1 per μm may be either's.", "The remaining notes are on the crystal's structure and ground state.", "The magnetic order is undecided, since the lowest states are too close to rank with confidence.", "The gap depends on the order: in r²SCAN+rVV10 and on the same k-points, another state, with opposed spins and no net moment, has a gap that is 0.07 eV wider."]}, "run_times": {"this_property": ["HSE06 single point with band energies (62 atoms, 12 k-points, bands at 6 k-points, spin-polarised): 3.1 min on 32 vCPUs (Intel Xeon).", "r²SCAN+rVV10 single point with independent-particle optics (62 atoms, 96 k-points, 278 bands, k·p interpolation between the k-points, spin-polarised): 5.4 min on 16 vCPUs (Intel Xeon).", "r²SCAN+rVV10 single point with independent-particle optics (62 atoms, 96 k-points, 1 k-point for the optics, 81 empty bands, spin-polarised): 2.5 min on 16 vCPUs (AMD EPYC).", "Together these used 3.8 vCPU-hours."]}}